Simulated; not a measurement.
{"film": "Al3Ti", "face": "Al₃Ti(110)", "precursor": "Ti(CH3CH(CH3)O)4", "co_reactants": ["AlCl3", "H2"], "about": "A calculated cycle of thermal atomic layer deposition (ALD), in growth on one face of the film itself, so it says nothing of nucleation on another material. Its values are calculated, and use a measurement only where they say so. The precursor and the process may never have been tried, and volatility wasn't calculated. * marks an adsorbed species, (g) a gas and (s) a solid. Formulas show which atoms are joined, and no multiple bonds.", "caveat": "In rev-vdW-DF2's tests of this slab with Cl, CO and an adatom, a finer k-mesh than the energies' moved an energy of adsorption by up to 0.03 eV (1.9%), a wider cell (where the site was the same) by 0.007 eV (0.5%), and more held layers by 0.07 eV (4.5%), where the percentages are of those energies' mean size.", "series": ["Thermal ALD on Al₃Ti(110) with AlCl3 and then H2, in which the metal's precursor changes", "Thermal ALD on Al₃Ti(110) from Ti(CH3CH(CH3)O)4, in which the co-reactant changes", "Thermal ALD from Ti(CH3CH(CH3)O)4 and AlCl3 and then H2, in which the film or its face changes"], "conditions": "Ti(CH3CH(CH3)O)4 at 10 Pa for 2 s, then AlCl3 at 100 Pa for 10 s, then H2 at 100 Pa for 10 s, each followed by 5 s in vacuum. Single AlCl3 units are in equilibrium with larger molecules, which are taken to land as such units with no barrier.", "method": {"slab": "The slab was cut from the crystal at rev-vdW-DF2's lattice (a = 3.833, c = 8.610 Å), and is 8.1 Å thick, with its lowest 57% of atoms held and Al outermost. In rev-vdW-DF2 it had the lowest surface energy of 23 endings of 9 low-index faces that aren't polar, each in its smallest cell, at chemical potentials midway between those of the film's equilibria with its two neighbouring solids.", "dft": "Plane-wave PAW DFT in our DFT code. Each adsorbed fragment and each step was calculated alone on a slab about 11 to 14 Å wide. Learned potentials proposed poses and paths, and rev-vdW-DF2 gave the structures and the adsorbates' harmonic vibrations. r²SCAN+rVV10, optB88-vdW and RPBE are single points on those. optB88-vdW is close kin to rev-vdW-DF2, so their agreement shows little. RPBE has no dispersion, and can leave a molecule unbound on those structures, which acts as a false barrier to its landing, so its kinetics means little for bulky precursors.", "network": "The steps were listed by rule: the loss of each ligand, the scissions of small fragments, chosen transfers of H and of ligands, and the ways to volatile products. A step outside that list may be faster. A metal complex or silane that any of our cycles doses is taken only in the pose in which it lands, even where a step makes it on the face. Some have a form that is lower by 0.2 to about 2 eV, so such a step can be far too slow. A larger ligand breaks down only by the one or two routes that a rough search with the learned potential PET-MAD found easiest, and takes H in one order. That choice matters: for one Ru precursor, adding other cycles' carbon fragments cut the growth 7 to 600 times, and the precursor's own deposition thousands of times. The co-reactant by itself runs on all this cycle's steps, which depend on the precursor's ligands, so its own deposit, and whether growth counts as self-limited, can differ greatly between cycles on one face.", "rates": "Harmonic transition-state theory, on the adsorbates' own modes less a saddle's lowest, with those under 50 cm⁻¹ raised to that, and ideal gases with their full entropy. There's no tunnelling, and equivalent paths count once. Diffusion and a molecule's landing in its adsorbed state are assumed to have no barrier. An atom joins or leaves a solid, with no barrier, as a bare adatom. On a flat face a lone one usually lies well above the solid, so the last ligand may leave more easily at a real step or island. A metal atom can also do so with one of the face's O, as at a kink, and in a further run with one halogen. Either can give etching, which may or may not be real. Where DFT's layers of a compound film's own elements, or of Al or Zn, gather into islands, atoms also pass straight between those and the solids, which can speed etching as well as growth, though a step's values are a lone adatom's. Other atoms first have to leave theirs.", "simulation": "Our own mean-field rate equations, with 15 sites a nm² and nothing fitted to measurements, ran from the clean face for up to 100 cycles. Residues can go on building up for thousands, so even a growth that isn't marked as still changing may later fall, or stop. By-products never return, one with a metal, Si or B but no C or H leaves no faster than its vapour pressure in that functional allows (where it isn't also a reactant, and the calculated solids and 100 Pa of O2 can make it up; RPBE's is often many powers of ten above the others', and can give false etching), and the face keeps its structure. In a cycle, residues stay on top and block the face, and a solid that their chemical potentials favour is only noted. The precursor was also run by itself, on the steps that all its cycles on this face share, and once more with its metal's carbides, nitrides, oxides and phosphides free to grow and one atomic layer of the film within reach. Any carbon of its own can also become graphite, with no barrier, in a third such run, and in no other. In those three its own O, and its N except on a nitride, are crowded as its other fragments are. No other solid has a surface of its own, so the model can miss the growth of an oxide that ends a real window. The cycles ended sooner only where they repeated exactly, or were very slow to integrate. Any others are marked as still changing if their deposit varied by over 5% plus 0.005 atoms a nm² in the last 30, unless they swing. A swing's mean can depend on the time steps. The metal and each calculated compound of the film's two elements can grow, with no barrier to nucleation or to mixing, though a bare metal atom reaches a compound only through its pure solid, and one atomic layer of the earlier film can react in each cycle, or in the whole of a reactant's run by itself. Many windows rest on that depth. Bare foreign adatoms that are under 1e-20 a site name no solid, unless the face also holds islands of them, or bare carbon chains.", "crowding": "A fragment's binding weakens as in DFT's layers of it, or of one with the same two or more atoms other than H, and steeply beyond the densest, which a small cell can make too sharp for a large ligand. Any other, and NH3, is raised by the layer's spreading pressure times its van der Waals footprint, and if it's volatile by at most its binding. Any attraction in DFT's layers is left out, unless single atoms gather into islands. A gas with a calculated vapour pressure counts as volatile above 1e-4 Pa, a sharp switch that can itself start or stop the growth. Only this cycle's own layers lend their curves, so another cycle on this face may crowd the same fragment differently. A molecule that may lie on top of the layer takes almost no room, so one that evaporates slowly can pile up past a layer. A metal complex's saddle is raised as its reactants are, and any other by the mean of its two sides. There are no hydrogen bonds between unlike species, so NH3 and H2O are hindered too much. In 5678 of our rev-vdW-DF2 calculations of a fragment or a saddle in a layer of another, made after this rule was chosen, the mean rise was 0.52 eV, and 0.80 eV by this rule, whose mean error was 0.50 eV (77% of the rises' mean size). 40% of those layers were of O, CO, Cl or F, and 75% on pure metals. A full layer can jam, since a step's products need their whole size in it, which can give a false lack of growth. Growth can be very sensitive to those sizes: making one residue 7% smaller cut one cycle's a hundredfold, and giving fragments that differ only in H their own sizes, in place of one, moved some onsets by over 200 K, in several functionals alike. The model also assumes that H crowds only H, that bare metal atoms crowd only each other, that a co-reactant's own O, N, halogen, Si, B, Al or Zn species crowd only each other (but for O beside a halide or oxide precursor), and that all the rest crowd each other. In DFT's layers those groups do crowd each other. The assumption stands in for a real layer's defects and for reactions on top of it, so the groups' amounts can add up to more than a real face holds. One further run has a single group. Where a layer was calculated in two cells, and its lone fragment binds more strongly in the wider one than in the narrower, that gain is left out, as is any smaller repulsion."}, "checks_against_measurements": ["This model missed our pass mark against published processes (70% of each outcome right, and temperatures within 50 K, better than guessing their median and 75% in order). So did an earlier version, whose cases guided its changes. It ran at its own doses, on flat faces, and is fitted to no case, but wasn't built blind to any. Growth counted, self-limited or not, at any temperature that the paper tried, unless one foreign solid stayed favoured. The figures are rev-vdW-DF2's. Its new cases are too few for a pass. Of 6 processes that grew the metal, it grew it in 3, but all of those are just old cases with one more dose. In 6 that grew an oxide or a nitride, it grew no metal, but nothing else either. For 7 precursors, its temperatures of decomposition were a mean 219 K from the published ones (42% of the absolute temperature; +162 K with its sign), or 120 K (23%; +40 K) if their carbon can become graphite, against 85 K for guessing their median. Many of the published ones are only upper bounds, and one is disputed. On the old cases, which are no test of the changes, it grew the metal in 19 of the 24 that did (RPBE in 4, and rev-vdW-DF2 in 2 if every adsorbate crowds every other), and wrongly in 3 of the 11 that didn't. It was off by 78 K (16%; +58 K) in 18 lowest reported temperatures of growth, against 47 K for guessing, and by 267 K (50%; +255 K) in 8 of decomposition, or 126 K (24%; +37 K) with graphite, against 86 K. Temperatures outside 50 to 650 °C count as those ends, and without graphite 9 of the 15 precursors didn't decompose below 650 °C. Most of the processes that grew the metal burn the ligands of Ru, Rh or Ir, and none confirms the model's growth from a chloride, or of a silicide or an aluminide.", "Against the tabulated enthalpies of 26 whole reactions of 12 precursors (halides, carbonyls and RuO₄), for each molecule of precursor, the mean absolute error was 1.57 eV (47% of the mean size) in rev-vdW-DF2, 1.59 (47%) in r²SCAN+rVV10, 1.94 (57%) in optB88-vdW and 1.76 (52%) in RPBE. Every one was too far uphill in every method, so the methods' spread doesn't show this error. VASP repeated three of them in all but RPBE, and was a further 0.05 to 0.36 eV uphill (2% to 13% of the error). In rev-vdW-DF2, 93 differences between them of over 0.3 eV (5.1 on average) were 15% off, and 95% had the right sign. So rev-vdW-DF2 missed our pass mark (0.5 eV and 15%). For 3 that burn two precursors' ligands, the mean absolute error was 5.53 eV (8.9% of the mean size) in rev-vdW-DF2, 4.46 (7.1%) in r²SCAN+rVV10, 5.67 (9.1%) in optB88-vdW and 4.88 (7.8%) in RPBE. So rev-vdW-DF2 missed our pass mark (the same).", "Against 15 barriers of small molecules on Ru, Rh, Ir and NiAl, derived from measurements (three are those of functionals that match molecular beams, one of them RPBE), the mean absolute error was 0.41 eV (46% of the mean size) in rev-vdW-DF2, 0.50 (55%) in r²SCAN+rVV10, 0.35 (39%) in optB88-vdW and 0.16 (18%) in RPBE. On average rev-vdW-DF2 put the 7 from the gas 0.56 eV (77%) too low, the 5 splittings on the surface 0.29 eV (31%) too low and the 3 recombinations 0.28 eV (22%) too high. In rev-vdW-DF2, 29 differences between them of over 0.2 eV (0.87 on average) were 58% off, and 86% had the right sign. So rev-vdW-DF2 missed our pass mark (0.2 eV and 25%, with differences under 50% off and 85% right in sign). RPBE met it. Trends between faces are barely tested. No measured case had a halogen, a precursor or a large ligand, or was on Mo or a silicide.", "Against 9 binding energies of H, O and small molecules on Ru, Rh and Ir, derived from measurements, the mean absolute error was 0.33 eV (29% of the mean size) in rev-vdW-DF2, 0.49 (43%) in r²SCAN+rVV10, 0.33 (29%) in optB88-vdW and 0.29 (25%) in RPBE. In rev-vdW-DF2, all of them were too strong. RPBE's error is mostly that of NH₃ and two alkanes, which it binds too weakly or not at all. In rev-vdW-DF2, 7 differences between them of over 0.2 eV (0.61 on average) were 25% off, and 100% had the right sign. So rev-vdW-DF2 missed our pass mark (0.2 eV and 25%, with differences under 50% off and 85% right in sign). Trends between faces are barely tested. No measured case had a halogen, a precursor or a large ligand, or was on Mo or a compound."], "this_network": {"fragments": 75, "steps": {"with a saddle": 107, "with no saddle on their lowest proposed path": 1, "with an estimated top": 1, "dropped, since a fragment of theirs falls apart by itself": 2}, "layers": 15}, "how_steps_are_given": "Each functional's list is the reaction energy and the barrier (electronic, in eV), and log10 of the rate constant per second at 200, 300 and 400 °C. All are for the bare face, and count from reactants that lie apart, so crowding changes them. A rate is the constant times each reactant's coverage, and a landing's is for one site at its dose's pressure. The bonds and the prefactor are rev-vdW-DF2's, and the prefactor goes with the electronic barrier at 300 °C. The lists of fastest steps rank only scissions, chosen transfers and desorption, and not additions or most other reverse steps, which may be faster.", "cycle": {"simulation": "rev-vdW-DF2's at 400 °C", "outcome": "etching; a dose converts or removes nearly all of the main solid within reach, so the amounts may depend on that assumed depth", "route": "A closed route for one unit of film, which doesn't run at any useful rate. It's pieced together from the commonest steps in any of that simulation's cycles, with a preference for taking up a co-reactant and for ordinary by-products.", "net": {"reaction": "Ti(CH3CH(CH3)O)4(g) + 3/2 [AlCl3]2(g) + 5/2 H2(g) → Al3Ti(s) + 4 CH3C(CH3)O(g) + 9 HCl(g)", "electronic energy, and free energy at 200, 300 and 400 °C with each gas at 1 bar, in eV": {"rev-vdW-DF2": [16.52, 9.93, 8.7, 7.49], "r²SCAN+rVV10": [17.61, 11.02, 9.79, 8.58], "optB88-vdW": [17.63, 11.03, 9.81, 8.6], "RPBE": [14.44, 7.84, 6.62, 5.41]}, "agreement": "The functionals agree on the sign at 300 °C, where they differ by up to 3.19 eV, or 37% of its mean size.", "by_other_methods": {"about": "Enthalpy at 298 K, partly from measurement. The gases and the solid's free atoms are in each method, in Gaussians, with rev-vdW-DF2's vibrations. The atoms condense by their elements' measured enthalpies of sublimation (CRC Handbook, 2000), and a compound forms from its elements in rev-vdW-DF2. It has no spin–orbit coupling, whose lowering of a heavy atom would put deposition further downhill. No rate or simulation uses it. Against the tabulated enthalpies of 12 reductions of gaseous halides and oxides by H₂, the mean absolute error was 0.46 eV (20% of the mean size) in ωB97M-V, 0.55 (23%) in ωB97M(2) and 0.35 (15%) in CCSD(T). So ωB97M-V missed our pass mark (0.5 eV and 15%). On the 26 reactions by which the slabs' methods were checked, the mean absolute error was 0.72 eV (21% of the mean size) in ωB97M-V, 0.85 (25%) in ωB97M(2) and 0.32 (9.4%) in CCSD(T). On the 3 that burn ligands, the mean absolute error was 1.68 eV (2.7% of the mean size) in ωB97M-V, 1.68 (2.7%) in ωB97M(2) and 0.32 (2.1%) in CCSD(T) (on the 1 that gave a value). No scored case had Rh or Ir.", "enthalpy_at_25_°C_eV": {"ωB97M-V": 15.91, "ωB97M(2)": 16.16}}}, "doses": [{"dose": "Ti(CH3CH(CH3)O)4", "sum": "2 Al3Ti(s) + Ti(CH3CH(CH3)O)4(g) → 3 TiAl2(s) + 4 CH3C(CH3)O(g) + 2 H2(g)", "steps": [{"step": "Ti(CH3CH(CH3)O)4(g) → Ti(CH3CH(CH3)O)4*", "rev-vdW-DF2": [-3.21, 0.0, 3.7, 3.6, 3.6], "r²SCAN+rVV10": [-3.49, 0.0, 3.7, 3.6, 3.6], "optB88-vdW": [-3.47, 0.0, 3.7, 3.6, 3.6], "RPBE": [-0.32, 0.0, -4.0, -4.4, -4.6]}, {"step": "Ti(CH3CH(CH3)O)4* → Ti(CH3CH(CH3)O)3* + CH3CH(CH3)O*", "rev-vdW-DF2": [0.15, 0.76, 5.6, 7.0, 8.0], "r²SCAN+rVV10": [0.19, 0.86, 4.6, 6.2, 7.3], "optB88-vdW": [0.25, 0.78, 5.5, 6.9, 7.9], "RPBE": [-0.54, 0.6, 7.4, 8.5, 9.3], "bonds_at_the_saddle": "Ti–O 2.98 Å", "log10_prefactor": 13.8}, {"step": "Ti(CH3CH(CH3)O)3* → Ti(CH3CH(CH3)O)2* + CH3CH(CH3)O*", "rev-vdW-DF2": [0.5, 0.96, 2.1, 3.9, 5.1], "r²SCAN+rVV10": [0.41, 0.92, 2.5, 4.2, 5.4], "optB88-vdW": [0.51, 0.93, 2.5, 4.2, 5.4], "RPBE": [0.39, 1.03, 1.4, 3.2, 4.6], "bonds_at_the_saddle": "Ti–O 2.87 Å", "log10_prefactor": 12.3}, {"step": "Ti(CH3CH(CH3)O)2* → Ti(CH3CH(CH3)O)(CH3C(CH3)O)* + H*", "times": "4", "rev-vdW-DF2": [0.65, 0.89, 4.0, 5.4, 6.4], "r²SCAN+rVV10": [0.74, 1.04, 2.5, 4.2, 5.3], "optB88-vdW": [0.65, 0.94, 3.5, 5.0, 6.1], "RPBE": [0.9, 1.07, 2.1, 3.8, 5.1], "bonds_at_the_saddle": "C–H 1.59 Å", "log10_prefactor": 13.3}, {"step": "Ti(CH3CH(CH3)O)(CH3C(CH3)O)* → Ti(CH3CH(CH3)O)* + CH3C(CH3)O*", "times": "4", "rev-vdW-DF2": [1.06, 1.35, -1.7, 0.9, 2.6], "r²SCAN+rVV10": [1.04, 1.37, -1.8, 0.7, 2.5], "optB88-vdW": [1.07, 1.34, -1.5, 1.0, 2.7], "RPBE": [0.85, 1.27, -0.8, 1.6, 3.3], "bonds_at_the_saddle": "Ti–O 3.87 Å", "log10_prefactor": 12.7}, {"step": "Ti(CH3CH(CH3)O)* → Ti* + CH3CH(CH3)O*", "rev-vdW-DF2": [0.66, 0.97, 2.2, 4.0, 5.2], "r²SCAN+rVV10": [0.7, 1.07, 1.2, 3.1, 4.5], "optB88-vdW": [0.62, 0.93, 2.6, 4.3, 5.5], "RPBE": [0.97, 1.31, -1.4, 1.0, 2.7], "bonds_at_the_saddle": "Ti–O 2.79 Å", "log10_prefactor": 12.5}, {"step": "Ti(CH3CH(CH3)O)* + CH3CH(CH3)O* → Ti(CH3CH(CH3)O)2*", "times": "3", "rev-vdW-DF2": [-0.76, 0.37, 8.7, 9.3, 9.8], "r²SCAN+rVV10": [-0.72, 0.48, 7.5, 8.4, 9.0], "optB88-vdW": [-0.8, 0.34, 9.0, 9.6, 10.0], "RPBE": [-0.4, 0.62, 6.1, 7.2, 8.0], "bonds_at_the_saddle": "Ti–O 3.01 Å", "log10_prefactor": 12.6}, {"step": "CH3C(CH3)O* → CH3C(CH3)O(g)", "times": "4", "rev-vdW-DF2": [1.19, 1.19, 6.3, 8.4, 9.9], "r²SCAN+rVV10": [1.22, 1.22, 6.0, 8.2, 9.7], "optB88-vdW": [1.33, 1.33, 4.9, 7.3, 8.9], "RPBE": [0.09, 0.09, 13.0, 13.1, 13.1], "log10_prefactor": 18.9}, {"step": "2 H* → H2*", "times": "2", "note": "Its top is the highest of several saddles.", "rev-vdW-DF2": [0.25, 0.7, 6.2, 7.6, 8.6], "r²SCAN+rVV10": [0.32, 0.78, 5.4, 7.0, 8.1], "optB88-vdW": [0.21, 0.68, 6.4, 7.8, 8.8], "RPBE": [-0.02, 0.54, 7.9, 9.1, 9.9], "bonds_at_the_saddle": "H–H 0.78 Å", "log10_prefactor": 13.8}, {"step": "H2* → H2(g)", "times": "2", "rev-vdW-DF2": [0.05, 0.05, 11.3, 11.2, 11.1], "r²SCAN+rVV10": [0.05, 0.05, 11.3, 11.2, 11.2], "optB88-vdW": [0.06, 0.06, 11.1, 11.1, 11.0], "RPBE": [-0.01, 0.0, 11.9, 11.8, 11.6], "log10_prefactor": 11.7}, {"step": "Ti* → Ti(s)", "reaction_energy_eV": {"rev-vdW-DF2": -0.8, "r²SCAN+rVV10": -0.58, "optB88-vdW": -0.79, "RPBE": -0.67}}, {"step": "Al3Ti(s) → TiAl2(s) + Al*", "times": "2", "reaction_energy_eV": {"rev-vdW-DF2": 0.32, "r²SCAN+rVV10": 0.39, "optB88-vdW": 0.29, "RPBE": 0.32}}, {"step": "1/2 Ti(s) + Al* → 1/2 TiAl2(s)", "times": "2", "reaction_energy_eV": {"rev-vdW-DF2": -0.69, "r²SCAN+rVV10": -0.79, "optB88-vdW": -0.66, "RPBE": -0.66}}]}, {"dose": "AlCl3", "sum": "3 TiAl2(s) + 3/2 [AlCl3]2(g) → 3 Al3Ti(s) + 9 Cl*", "steps": [{"step": "[AlCl3]2(g) → 2 AlCl3*", "times": "3/2", "rev-vdW-DF2": [-2.87, 0.0, 4.6, 3.9, 2.5], "r²SCAN+rVV10": [-2.85, 0.0, 4.7, 4.5, 3.7], "optB88-vdW": [-2.8, 0.0, 4.7, 4.1, 2.8], "RPBE": [-1.52, 0.0, 2.6, 1.1, 0.0]}, {"step": "AlCl3* → AlCl2* + Cl*", "times": "3", "rev-vdW-DF2": [0.2, 0.24, 10.2, 10.7, 11.0], "r²SCAN+rVV10": [0.23, 0.29, 9.7, 10.3, 10.6], "optB88-vdW": [0.22, 0.26, 10.1, 10.6, 10.9], "RPBE": [0.14, 0.25, 10.2, 10.6, 11.0], "bonds_at_the_saddle": "Al–Cl 3.10 Å", "log10_prefactor": 12.8}, {"step": "AlCl2* → AlCl* + Cl*", "times": "3", "rev-vdW-DF2": [0.34, 0.36, 8.8, 9.5, 10.0], "r²SCAN+rVV10": [0.35, 0.4, 8.5, 9.2, 9.7], "optB88-vdW": [0.34, 0.36, 8.9, 9.5, 10.0], "RPBE": [0.27, 0.33, 9.1, 9.8, 10.2], "bonds_at_the_saddle": "Al–Cl 3.19 Å", "log10_prefactor": 12.7}, {"step": "AlCl* → Al* + Cl*", "times": "3", "rev-vdW-DF2": [0.28, 0.68, 5.3, 6.5, 7.4], "r²SCAN+rVV10": [0.35, 0.83, 3.6, 5.2, 6.3], "optB88-vdW": [0.28, 0.67, 5.4, 6.6, 7.5], "RPBE": [0.33, 0.73, 4.8, 6.1, 7.1], "bonds_at_the_saddle": "Al–Cl 2.77 Å", "log10_prefactor": 12.5}, {"step": "TiAl2(s) + Al* → Al3Ti(s)", "times": "3", "reaction_energy_eV": {"rev-vdW-DF2": -0.32, "r²SCAN+rVV10": -0.39, "optB88-vdW": -0.29, "RPBE": -0.32}}]}, {"dose": "H2", "sum": "9/2 H2(g) + 9 Cl* → 9 HCl(g)", "steps": [{"step": "H2(g) → H2*", "times": "9/2", "rev-vdW-DF2": [-0.05, 0.0, 5.8, 5.7, 5.7], "r²SCAN+rVV10": [-0.05, 0.0, 5.8, 5.7, 5.7], "optB88-vdW": [-0.06, 0.0, 5.8, 5.7, 5.7], "RPBE": [0.01, 0.01, 5.8, 5.7, 5.7]}, {"step": "H2* → 2 H*", "times": "9/2", "note": "Its top is the highest of several saddles.", "rev-vdW-DF2": [-0.25, 0.45, 5.3, 6.2, 6.7], "r²SCAN+rVV10": [-0.32, 0.46, 5.3, 6.2, 6.7], "optB88-vdW": [-0.21, 0.47, 5.2, 6.0, 6.6], "RPBE": [0.02, 0.55, 4.3, 5.3, 6.0], "bonds_at_the_saddle": "H–H 0.78 Å", "log10_prefactor": 10.2}, {"step": "HCl* → HCl(g)", "times": "9", "rev-vdW-DF2": [0.25, 0.25, 11.3, 11.6, 11.8], "r²SCAN+rVV10": [0.24, 0.24, 11.4, 11.7, 11.9], "optB88-vdW": [0.27, 0.27, 11.1, 11.4, 11.7], "RPBE": [0.03, 0.03, 13.0, 13.1, 13.1], "log10_prefactor": 13.8}, {"step": "Cl* + OH* → HCl* + O*", "times": "9", "note": "Its lowest proposed path had no saddle. Any further barrier is the height of a pose on that path over the lowest one.", "rev-vdW-DF2": [0.6, 0.6, 8.8, 9.9, 10.6], "r²SCAN+rVV10": [0.71, 0.71, 7.6, 8.9, 9.7], "optB88-vdW": [0.55, 0.55, 9.3, 10.3, 10.8], "RPBE": [0.65, 0.65, 7.6, 8.6, 9.4], "log10_prefactor": 15.1}, {"step": "H* + O* → OH*", "times": "9", "rev-vdW-DF2": [0.72, 1.28, 0.2, 2.5, 4.2], "r²SCAN+rVV10": [0.7, 1.35, -0.5, 1.9, 3.7], "optB88-vdW": [0.81, 1.37, -0.8, 1.7, 3.5], "RPBE": [0.43, 1.19, 1.2, 3.3, 4.9], "bonds_at_the_saddle": "O–H 1.34 Å", "log10_prefactor": 13.8}]}]}, "competing_reactions": {"fastest_steps_of_each_reactant_and_ligand": {"Ti(CH3CH(CH3)O)4*": [{"step": "Ti(CH3CH(CH3)O)4* → Ti(CH3CH(CH3)O)3* + CH3CH(CH3)O*", "values": "as above"}, {"step": "Ti(CH3CH(CH3)O)4* → Ti(CH3CH(CH3)O)3(CH3C(CH3)O)* + H*", "rev-vdW-DF2": [0.53, 1.69, -2.7, 0.1, 2.1], "r²SCAN+rVV10": [0.59, 1.77, -3.6, -0.6, 1.5], "optB88-vdW": [0.54, 1.74, -3.3, -0.3, 1.7], "RPBE": [0.74, 1.8, -3.9, -0.9, 1.3], "bonds_at_the_saddle": "C–H 1.71 Å", "log10_prefactor": 14.9}, {"step": "Ti(CH3CH(CH3)O)4* + H* → Ti(CH3CH(CH3)O)3* + CH3CH(CH3)OH*", "note": "Its top is the highest of several saddles.", "rev-vdW-DF2": [1.03, -6.3, -2.8, -0.2], "r²SCAN+rVV10": [1.07, 2.0, -7.1, -3.4, -0.8], "optB88-vdW": [1.18, 1.98, -6.9, -3.2, -0.6], "RPBE": [0.06, 1.64, -3.3, -0.3, 1.9], "bonds_at_the_saddle": "Ti–O 2.07 Å, O–H 1.29 Å", "log10_prefactor": 14.2}, {"step": "Ti(CH3CH(CH3)O)4* → Ti(CH3CH(CH3)O)4(g)", "rev-vdW-DF2": [3.21, 3.21, -10.1, -4.3, -0.2], "r²SCAN+rVV10": [3.49, 3.49, -13.0, -6.7, -2.3], "optB88-vdW": [3.47, 3.47, -12.9, -6.6, -2.2], "RPBE": [0.32, 0.32, 13.0, 13.1, 13.1], "log10_prefactor": 23.9}], "AlCl3*": [{"step": "AlCl3* → AlCl2* + Cl*", "values": "as above"}, {"step": "AlCl3* → AlCl3(g)", "rev-vdW-DF2": [2.06, 2.06, -4.8, -1.2, 1.4], "r²SCAN+rVV10": [2.14, 2.14, -5.7, -1.9, 0.8], "optB88-vdW": [2.05, 2.05, -4.6, -1.0, 1.5], "RPBE": [1.22, 1.22, 4.2, 6.3, 7.7], "log10_prefactor": 17.0}], "H2*": [{"step": "H2* → H2(g)", "values": "as above"}, {"step": "H2* → 2 H*", "values": "as above"}], "CH3CH(CH3)O*": [{"step": "CH3CH(CH3)O* → CH3CHCH3* + O*", "rev-vdW-DF2": [-0.67, 0.72, 6.8, 8.0, 8.8], "r²SCAN+rVV10": [-0.62, 0.82, 5.7, 7.1, 8.0], "optB88-vdW": [-0.78, 0.66, 7.4, 8.5, 9.3], "RPBE": [-0.55, 0.93, 4.5, 6.1, 7.2], "bonds_at_the_saddle": "C–O 2.17 Å", "log10_prefactor": 14.3}, {"step": "CH3CH(CH3)O* → CH3C(CH3)O* + H*", "rev-vdW-DF2": [0.95, 1.61, -1.7, 0.9, 2.8], "r²SCAN+rVV10": [1.06, 1.72, -2.9, 0.0, 2.0], "optB88-vdW": [0.92, 1.67, -2.3, 0.5, 2.4], "RPBE": [1.36, 1.72, -2.9, 0.0, 2.0], "bonds_at_the_saddle": "C–H 1.85 Å", "log10_prefactor": 15.1}]}, "the_precursor_alone": {"about": "One dose and purge of the precursor on the clean face at 400 °C, in rev-vdW-DF2's simulation.", "gases_given_off_less_taken_up_per_nm2": {"CH3CHCH2(g)": 15, "H2(g)": 9.3, "Ti(CH3CH(CH3)O)4(g)": -4.2, "CH3CH2CH3(g)": 0.78, "CH3CCH(g)": 0.23}, "left_on_each_nm2": {"O*": 17, "C*": 1.4}, "one_of_its_routes": "1/2 Al3Ti(s) + Ti(CH3CH(CH3)O)4(g) → 3/2 TiAl(s) + 4 CH3CHCH2(g) + 2 H2(g) + 4 O*", "steps": [{"step": "Ti(CH3CH(CH3)O)4(g) → Ti(CH3CH(CH3)O)4*", "values": "as above"}, {"step": "Ti(CH3CH(CH3)O)4* → Ti(CH3CH(CH3)O)3* + CH3CH(CH3)O*", "values": "as above"}, {"step": "Ti(CH3CH(CH3)O)3* → Ti(CH3CH(CH3)O)2* + CH3CH(CH3)O*", "values": "as above"}, {"step": "Ti(CH3CH(CH3)O)2* → Ti(CH3CH(CH3)O)* + CH3CH(CH3)O*", "rev-vdW-DF2": [0.76, 1.13, 0.9, 3.0, 4.4], "r²SCAN+rVV10": [0.72, 1.2, 0.2, 2.4, 4.0], "optB88-vdW": [0.8, 1.14, 0.8, 2.9, 4.4], "RPBE": [0.4, 1.01, 2.2, 4.0, 5.4], "bonds_at_the_saddle": "Ti–O 3.01 Å", "log10_prefactor": 12.9}, {"step": "Ti(CH3CH(CH3)O)* → Ti* + CH3CH(CH3)O*", "values": "as above"}, {"step": "CH3CH(CH3)O* → CH3CHCH3* + O*", "times": "4", "values": "as above"}, {"step": "CH3CHCH3* → CH3CHCH2* + H*", "times": "4", "rev-vdW-DF2": [0.51, 1.26, 1.1, 3.2, 4.7], "r²SCAN+rVV10": [0.53, 1.31, 0.6, 2.8, 4.3], "optB88-vdW": [0.53, 1.33, 0.4, 2.6, 4.2], "RPBE": [0.85, 1.41, -0.5, 1.9, 3.5], "bonds_at_the_saddle": "C–H 1.58 Å", "log10_prefactor": 14.3}, {"step": "CH3CHCH2* → CH3CHCH2(g)", "times": "4", "rev-vdW-DF2": [0.41, 0.41, 13.0, 13.1, 13.1], "r²SCAN+rVV10": [0.43, 0.43, 13.0, 13.1, 13.1], "optB88-vdW": [0.45, 0.45, 13.0, 13.1, 13.1], "RPBE": [-0.38, 0.0, 13.0, 13.1, 13.1], "log10_prefactor": 16.7}, {"step": "2 H* → H2*", "times": "2", "values": "as above"}, {"step": "H2* → H2(g)", "times": "2", "values": "as above"}, {"step": "Ti* → Ti(s)", "values": "as above"}, {"step": "1/2 Al3Ti(s) → 1/2 TiAl(s) + Al*", "reaction_energy_eV": {"rev-vdW-DF2": 0.42, "r²SCAN+rVV10": 0.49, "optB88-vdW": 0.39, "RPBE": 0.41}}, {"step": "Ti(s) + Al* → TiAl(s)", "reaction_energy_eV": {"rev-vdW-DF2": -0.86, "r²SCAN+rVV10": -0.98, "optB88-vdW": -0.83, "RPBE": -0.83}}]}, "by_thermodynamics": {"about": "Each reactant's most favourable overall reaction by itself or with the film, whatever its rate, among the calculated solids and this network's gases, by rev-vdW-DF2's free energy at 300 °C.", "Ti(CH3CH(CH3)O)4": {"reaction": "11 Al3Ti(s) + Ti(CH3CH(CH3)O)4(g) → 4/3 Al2O3(s) + 12 TiC(s) + 91/3 Al(s) + 14 H2(g)", "electronic energy, and free energy at 200, 300 and 400 °C with each gas at 1 bar, in eV": {"rev-vdW-DF2": [-8.76, -19.24, -20.73, -22.24], "r²SCAN+rVV10": [-8.82, -19.31, -20.8, -22.31], "optB88-vdW": [-9.65, -20.14, -21.63, -23.14], "RPBE": [-2.37, -12.86, -14.35, -15.86]}, "agreement": "The functionals agree on the sign at 300 °C, where they differ by up to 7.28 eV, or 38% of its mean size."}, "AlCl3": {"reaction": "AlCl3(g) → 1/2 [AlCl3]2(g)", "electronic energy, and free energy at 200, 300 and 400 °C with each gas at 1 bar, in eV": {"rev-vdW-DF2": [-0.63, -0.22, -0.14, -0.06], "r²SCAN+rVV10": [-0.72, -0.3, -0.23, -0.15], "optB88-vdW": [-0.65, -0.24, -0.16, -0.08], "RPBE": [-0.46, -0.05, 0.03, 0.11]}, "agreement": "The functionals disagree on the sign at 300 °C, where they differ by up to 0.26 eV, or 186% of its mean size."}, "H2": "none"}, "decomposition_in_the_gas": {"method": "Single points in Gaussian bases in our DFT code, on PBE0-D3(BJ) structures, for the single steps that a search with the learned potential OrbMol-v2 found likeliest. Saddles have transition-state theory's rates, and bonds that break without one a ceiling, from rejoining at every collision. The rates are for 10 Pa of the vapour in 100 Pa of N2, and are forward ones alone, so less is lost where the products rejoin. Surfaces, chains and routes of several steps aren't counted, and can be far faster. Against 5 measured rates of silanes' and aluminium alkyls' eliminations at high pressure, the rates were off by a mean factor of 18.1 in ωB97M-V, 19.8 in PBE0-D3(BJ) and 86.0 in r²SCAN-D4. As free-energy barriers, in ωB97M-V, 8 differences between them of over 0.2 eV (0.68 on average) were 29% off, and 100% had the right sign. So ωB97M-V missed our pass mark (tenfold, with differences under 50% off and 85% right in sign). No transition metal's rate was checked, nor the slowing at low pressure. These rates aren't in the simulation.", "Ti(CH3CH(CH3)O)4": {"fastest_at_400_°C": "Ti(CH3CH(CH3)O)4 → TiH(CH3CH(CH3)O)3 + CH3C(CH3)O", "log10 of the calculated channels' forward rate per second at 200, 300 and 400 °C": {"ωB97M-V": [-7.2, -3.5, -0.9], "PBE0-D3(BJ)": [-8.4, -4.5, -1.8], "r²SCAN-D4": [-7.6, -3.8, -1.2], "ωB97M(2)": [-7.8, -4.0, -1.3]}}, "AlCl3": {"fastest_at_400_°C": "AlCl3 → AlCl2 + Cl", "log10 of a ceiling on the calculated channels' forward rate per second at 200, 300 and 400 °C": {"ωB97M-V": [-40.4, -30.4, -24.0], "PBE0-D3(BJ)": [-38.6, -28.8, -22.6], "r²SCAN-D4": [-38.8, -29.1, -22.9], "ωB97M(2)": [-39.3, -29.6, -23.4], "CCSD(T)": [-39.3, -29.6, -23.4]}, "notes_on_the_results": {"doubts": ["The splitting of Al2Cl6 isn't counted as decomposition. In ωB97M-V, 0.134% of the formula units in 10 Pa are single AlCl3 at 100 °C, and 99.8% at 400 °C. The total lacks their reactions with each other, and the oligomers' own channels."]}}, "H2": {"fastest_at_400_°C": "H2 → 2 H", "log10 of a ceiling on the calculated channels' forward rate per second at 200, 300 and 400 °C": {"ωB97M-V": [-39.8, -31.6, -25.8], "PBE0-D3(BJ)": [-38.0, -30.1, -24.5], "r²SCAN-D4": [-39.4, -31.3, -25.6], "ωB97M(2)": [-39.8, -31.6, -25.8], "CCSD(T)": [-40.2, -31.9, -26.1]}}}}, "simulated_growth": {"about": "Simulated every 25 °C. Growth is the metal's atoms a nm² in the last cycle, and counts from 0.15. It's unlimited, as in chemical vapour deposition, if it's over 30 or if a dose of the precursor by itself still deposits over a quarter as much after 200 to 1,900 s of it, on the shared steps, which lack any traps or routes that this cycle's add. That deposit may then still be changing, by tenfold or more. What one reactant deposits otherwise is named at about that share, and etching is a net loss of the metal. Such rates assume an endless supply of gas. Self-limited growth needn't be saturated, since the cycle may clear the residues that stop a reactant by itself. A window is where growth is self-limited, the metal's share of the deposit is within 9 at.% of the film's, the precursor doesn't go on depositing with its residues, and no foreign solid is named. One is named only if it's favoured at the end of every dose (in unlimited growth, of the precursor's), among the elements and the incomplete set of compounds, nearly all binary, that were calculated. The face also has to hold over one atom a nm² of each of its foreign elements, even if only in whole ligands, so a solid may be favoured within a window too. Of several, the one that gains most for each of its atoms is named, though another may be more stable. All four functionals put every checked deposition from a halide, a carbonyl or RuO4 too far uphill, by about half of its enthalpy's mean size, so a lack of growth, or etching, may be false even where they agree.", "doubt": "The precursor's carbon has no sink in the model's main runs, so any that stays shuts the face, and limits the growth by assumption. A lack of deposition by the precursor alone, or a window's upper end, is therefore no sign that it's stable. In the other limit, if its carbon can also become graphite with no barrier, which may be too easy, the precursor alone still stops up to 650 °C in rev-vdW-DF2. Other residues, or fragments that don't reach bare C, can still shut the face, so that is no sign of stability either. In rev-vdW-DF2 at 325 to 400 °C a dose converts or removes nearly all of the main solid in the one layer within reach, so with a deeper reach it might go on. Near or below the simulated amounts of Cl* and O*, DFT's layers rebuild the face or react, so their saturation is unsure, and a real face may go on reacting.", "rev-vdW-DF2": {"outcomes": {"50 to 100 °C": "no growth of Al3Ti, with solid TiC favoured", "125 °C": "no growth of Al3Ti, with solid TiO favoured", "150 to 250 °C": "no growth of Al3Ti, with solid Al2O3 favoured", "275 to 300 °C": "etching, with solid Al2O3 favoured", "325 °C": "etching, with solid Al2O3 favoured; a dose converts or removes nearly all of the main solid within reach, so the amounts may depend on that assumed depth", "350 to 650 °C": "etching; a dose converts or removes nearly all of the main solid within reach, so the amounts may depend on that assumed depth"}, "°C": [100, 150, 200, 250, 300, 350, 400], "Ti in a cycle": [0.021, 0, 0, -0.056, -0.59, -3.8, -3.8], "Al in a cycle": [-0.0097, 0, 0, -0.17, -1.8, -11, -11], "Ti from the precursor alone, with no sink for its carbon": [0, 0, 0, 0, 0, 0, 0], "Ti from the precursor alone, if its residues can form solids, and its carbon graphite, with no barrier": [0, 0.016, 0.011, 0.0085, 0.0091, 0.009, 0.008], "still_changing_in_the_last_cycle": "150 °C", "earlier_cycles_that_did_grow_where_the_last_doesn't,_if_ten_or_more": {"125 °C": 11}, "C left in broken ligands by its first dose": [3.2, 1.6, 0.22, 0.18, 0.49, 0.95, 1.5], "at_250_°C_where_the_cycles_give_no_growth": {"left_on_each_nm2": {"O*": 19, "AlCl2*": 1.6, "AlCl3*": 0.56, "Cl*": 0.19}}}, "r²SCAN+rVV10": {"outcomes": {"50 to 125 °C": "no growth of Al3Ti, with solid TiC favoured", "150 to 375 °C": "no growth of Al3Ti, with solid Al2O3 favoured", "400 to 450 °C": "etching, with solid Al2O3 favoured", "475 to 650 °C": "etching; a dose converts or removes nearly all of the main solid within reach, so the amounts may depend on that assumed depth"}, "°C": [100, 150, 200, 250, 300, 350, 400], "Ti in a cycle": [0, 0, 0, 0, 0, -0.014, -0.23], "Al in a cycle": [-0.0059, 0, 0, 0, 0, -0.041, -0.67], "Ti from the precursor alone, with no sink for its carbon": [0, 0.029, 0, 0, 0, 0, 0], "Ti from the precursor alone, if its residues can form solids, and its carbon graphite, with no barrier": [0, 0.014, 0, 0, 0.0054, 0.0053, 0.0054], "still_changing_in_the_last_cycle": "225 °C", "C left in broken ligands by its first dose": [3.4, 1.1, 0.31, 0.18, 0.27, 0.59, 1.1], "at_375_°C_where_the_cycles_give_no_growth": {"left_on_each_nm2": {"O*": 19, "Al*": 0.47, "AlCl*": 0.38, "AlCl2*": 0.1}}}, "optB88-vdW": {"outcomes": {"50 to 100 °C": "no growth of Al3Ti, with solid TiC favoured", "125 to 225 °C": "no growth of Al3Ti, with solid Al2O3 favoured", "250 to 275 °C": "etching, with solid Al2O3 favoured", "300 °C": "etching, with solid Al2O3 favoured; a dose converts or removes nearly all of the main solid within reach, so the amounts may depend on that assumed depth", "325 to 650 °C": "etching; a dose converts or removes nearly all of the main solid within reach, so the amounts may depend on that assumed depth"}, "°C": [100, 150, 200, 250, 300, 350, 400], "Ti in a cycle": [0.024, 0, -0.0087, -0.23, -2.7, -3.8, -3.8], "Al in a cycle": [-0.0073, 0, -0.026, -0.7, -8.0, -11, -11], "Ti from the precursor alone, with no sink for its carbon": [0, 0, 0, 0, 0, 0, 0], "Ti from the precursor alone, if its residues can form solids, and its carbon graphite, with no barrier": [0, 0.019, 0.006, 0, 0, 0, 0], "still_changing_in_the_last_cycle": "100 and 150 °C", "earlier_cycles_that_did_grow_where_the_last_doesn't,_if_ten_or_more": {"125 °C": 14}, "C left in broken ligands by its first dose": [4.6, 4.6, 0.1, 0.03, 0.1, 0.27, 0.55], "at_225_°C_where_the_cycles_give_no_growth": {"left_on_each_nm2": {"O*": 19, "AlCl2*": 1.6, "AlCl3*": 1.1, "Cl*": 0.15}}}, "RPBE": {"outcomes": {"50 to 225 °C": "no growth of Al3Ti", "250 to 275 °C": "etching", "300 to 650 °C": "etching; a dose converts or removes nearly all of the main solid within reach, so the amounts may depend on that assumed depth"}, "°C": [100, 150, 200, 250, 300, 350, 400], "Ti in a cycle": [0, 0, -0.021, -0.64, -3.8, -3.8, -3.8], "Al in a cycle": [0, 0, -0.063, -1.9, -11, -11, -11], "Ti from the precursor alone, with no sink for its carbon": [0, 0, 0, 0, 0, 0, 0], "Ti from the precursor alone, if its residues can form solids, and its carbon graphite, with no barrier": [0, 0, 0, 0, 0, 0, 0], "where_the_film_loses_almost_only_Al,_which_can't_last": "175 °C", "C left in broken ligands by its first dose": [0, 0, 0, 0, 0, 0, 0], "at_225_°C_where_the_cycles_give_no_growth": {"left_on_each_nm2": {}}}, "rev-vdW-DF2, if every adsorbate crowds every other": {"50 to 100 °C": "no growth of Al3Ti, with solid TiC favoured", "125 to 150 °C": "no growth of Al3Ti, with solid TiO favoured", "175 to 200 °C": "no growth of Al3Ti, with solid Al2O3 favoured", "225 to 300 °C": "no growth of Al3Ti, with solid TiO favoured", "325 to 350 °C": "etching, with solid TiO favoured", "375 to 650 °C": "etching; a dose converts or removes nearly all of the main solid within reach, so the amounts may depend on that assumed depth"}, "rev-vdW-DF2, if a metal atom can join or leave the film with one halogen, as at a kink": {"50 to 100 °C": "no growth of Al3Ti, with solid TiC favoured", "125 to 225 °C": "no growth of Al3Ti, with solid Al2O3 favoured", "250 to 275 °C": "etching, with solid Al2O3 favoured", "300 to 325 °C": "etching, with solid Al2O3 favoured; a dose converts or removes nearly all of the main solid within reach, so the amounts may depend on that assumed depth", "350 to 650 °C": "etching; a dose converts or removes nearly all of the main solid within reach, so the amounts may depend on that assumed depth"}}, "one_simulated_cycle": {"about": "Cycle 100 of rev-vdW-DF2's simulation at 400 °C, on each nm². Only the largest amounts are given.", "doses": [{"dose": "Ti(CH3CH(CH3)O)4", "gases_given_off_less_taken_up": {"AlCl(g)": 0.14}, "left_after_its_purge": {"O*": 19, "Al*": 0.29}, "change_in_solids": {"Al3Ti(s)": -0.42, "TiAl2(s)": 0.42}}, {"dose": "AlCl3", "gases_given_off_less_taken_up": {"AlCl(g)": 28, "AlCl3(g)": -16, "TiCl4(g)": 3.8, "[AlCl3]2(g)": -0.19}, "left_after_its_purge": {"O*": 19, "Cl*": 7.1}, "change_in_solids": {"Al3Ti(s)": -3.3, "TiAl2(s)": -0.42}}, {"dose": "H2", "gases_given_off_less_taken_up": {"HCl(g)": 6.9, "H2(g)": -3.5}, "left_after_its_purge": {"O*": 19, "Cl*": 0.14}, "change_in_solids": {}}]}, "simulated_window_up_to_400_°C": {"rev-vdW-DF2": "none", "r²SCAN+rVV10": "none", "optB88-vdW": "none", "RPBE": "none", "agreement": "No functional has one.", "rev-vdW-DF2, if every adsorbate crowds every other": "none", "rev-vdW-DF2, if a metal atom can join or leave the film with one halogen, as at a kink": "none"}}